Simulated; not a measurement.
{"formula": "Na6WP4", "space_group": "P6_3mc", "property": "elastic stiffness", "method": {"name": "r²SCAN, from the stresses under strains of about 1% with the atoms relaxed, at 0 K", "program": "dft", "known_error": "In our tests of r²SCAN on semiconductors and insulators without moments, the bulk modulus was typically 6% from the measured one (167 crystals), and the shear modulus 4%, mostly too high (57)."}, "notes": ["The constants are the independent ones, in Voigt's notation, with x along a and y in the plane of a and b.", "The first three moduli are a polycrystal's, as Hill's means of Reuss's and Voigt's bounds, and they give the sound speeds and the Debye temperature. The hydrostatic bulk modulus is a single crystal's, in the limit of zero pressure. The minimum conductivity is Cahill's estimate of what vibrations alone would carry in the same solid fully disordered, at high temperature, and isn't the crystal's.", "An elastically stable crystal can still have unstable vibrations.", "The values leave out spin–orbit coupling.", "The remaining notes are on the crystal's structure and ground state.", "The gap in r²SCAN is typically 20 to 30% too narrow, by our tests."], "structure": {"cell": {"a": 9.117, "c": 7.142}, "sites": [["Na", "6c", 0.1477, 0.8523, 0], ["Na", "6c", 0.4676, 0.5324, 0.3228], ["W", "2b", "1/3", "2/3", 0.7107], ["P", "2b", "1/3", "2/3", 0.0329], ["P", "6c", 0.1946, 0.8054, 0.6083]], "relaxed_in": "r²SCAN", "starting_structure": "a calculated one from the Materials Project"}, "values": {"bulk_modulus_GPa": 32.0, "shear_modulus_GPa": 16.8, "young_modulus_GPa": 42.9, "poisson_ratio": 0.28, "elastically_stable": true, "elastic_constants_GPa": {"C11": 56.2, "C12": 23.3, "C13": 19.9, "C33": 50.1, "C44": 17.2}, "density_g_per_cm3": 2.88, "hydrostatic_bulk_modulus_GPa": 31.9, "bulk_modulus_bounds_GPa": [31.9, 32.1], "shear_modulus_bounds_GPa": [16.8, 16.8], "universal_anisotropy_index": 0.01, "bulk_over_shear_modulus": 1.9, "young_moduli_along_x_y_z_GPa": [43.4, 43.4, 40.1], "linear_compressibilities_along_x_y_z_per_TPa": [9.46, 9.46, 12.4], "longitudinal_sound_speed_km_per_s": 4.35, "transverse_sound_speed_km_per_s": 2.42, "mean_sound_speed_km_per_s": 2.69, "debye_temperature_K": 280, "minimum_lattice_thermal_conductivity_W_per_m_K": 0.62}, "ground_state": {"method": "r²SCAN", "program": "dft", "energy_above_hull_meV_per_atom": 0, "magnetic_order": "none"}, "run_times": {"this_property": ["r²SCAN relaxation in a fixed cell for the elastic constants, 5 runs (22 atoms, 4×4×4 k-mesh): from 11 s (2 steps) to 42 s (5 steps) on 16 vCPUs (AMD EPYC), summing to 2.3 min."]}}